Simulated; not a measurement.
{"formula": "FeSn3(PO4)6", "space_group": "R3", "property": "magnetic ordering temperature, exchange couplings and magnons", "method": {"name": "r²SCAN+U (U = 2.5 eV on Fe) fit to collinear orders' energies, with a classical Monte Carlo", "program": "The DFT code and UppASD 6.0.2", "known_error": "On oxides and fluorides with a U it was mostly too low, and came within a quarter of the measured ordering temperature for 7 of 9 in our first test but only 1 of 11 in a second, where it gave 0.1 to 2 times the measured one, and it was far too high for a ferromagnetic iodide."}, "notes": ["The couplings are from the energies of collinear orders, with the relaxed crystal held. 6 runs were made, in cells of up to 68 atoms. The k-meshes have 24 to 25 points.", "The Curie–Weiss temperature is much rougher than an ordering temperature, and can have the wrong sign where couplings compete.", "A coupling's neighbours are the number of such pairs that an atom of its first site has, on average.", "With the same couplings, quantum spins S would have mean-field and Curie–Weiss temperatures (S + 1)/S times as large as these classical ones.", "With a U the couplings and magnons may still be too strong. Classical spins order too low, which can hide that in the temperature.", "The values leave out spin–orbit coupling.", "The remaining notes are on the crystal's structure and ground state.", "In our tests on oxides, the gap in r²SCAN with a U missed measured ones by 0.5 eV on average, and was about as often too wide as too narrow.", "r²SCAN+U can choose the wrong magnetic order, or give one to a crystal that really has none."], "caution": "Some of these results are doubtful; see the notes after them.", "values": {"curie_temperature_K": 27, "mean_field_temperature_K": 34, "curie_weiss_temperature_K": 34, "model_keeps_the_order": true, "magnon_bandwidth_meV": 3.0, "mean_spins_with_what_they_induce_μB": {"Fe": 8.0}, "chief_couplings": [{"pair": "Fe–Fe", "distance_Å": 8.57, "neighbours": 6, "J_meV": 0.84}, {"pair": "Fe–Fe", "distance_Å": 8.92, "neighbours": 6, "J_meV": 0.64}]}, "structure": {"cell": {"a": 8.572, "c": 22.273}, "sites": [["Fe", "3a", 0, 0, -0.0005], ["Sn", "3a", 0, 0, 0.2149], ["Sn", "3a", 0, 0, 0.4967], ["Sn", "3a", 0, 0, 0.71], ["P", "9b", -0.0009, 0.2896, 0.1058], ["P", "9b", -0.0013, 0.7118, 0.6062], ["O", "9b", -0.0278, 0.7959, 0.2673], ["O", "9b", 0.0421, 0.2084, 0.0506], ["O", "9b", 0.0774, 0.2181, 0.7635], ["O", "9b", 0.0076, 0.8083, 0.5479], ["O", "9b", 0.1788, 0.7326, 0.3257], ["O", "9b", 0.1376, 0.4745, 0.8295], ["O", "9b", 0.1356, 0.4896, 0.1085], ["O", "9b", 0.1901, 0.7478, 0.6201]], "relaxed_in": "r²SCAN+U (U = 2.5 eV on Fe)", "starting_structure": "a calculated one from the Materials Project"}, "ground_state": {"method": "r²SCAN+U", "program": "dft", "energy_above_hull_meV_per_atom": 102, "magnetic_order": "ferromagnetic"}, "notes_on_the_results": {"notes": ["They are fitted to E = −Σ J e·e over pairs of unit vectors, so a positive J favours parallel spins. There are 2 couplings, out to 8.9 Å, which take in those of longer bonds. The fit misses the energies by 0.07 meV per spin, where those energies span 5.9 meV per spin. So large a misfit could hide weak couplings that matter, so the results are rough.", "All of one atom's couplings add up to: Fe +8.85 meV.", "In the model this order is stable against every small turn, so no spiral, canting or other order lies lower.", "The order's stiffness depends on distant couplings, which stand in for all longer ones, so the Monte Carlo's figure is rough.", "The magnons are from linear spin-wave theory without anisotropy, and the stiffness D of ħω = Dq² is 28 meV Å². That is an exchange stiffness A of 0.19 pJ/m. But the long waves depend too much on distant couplings for that to be given as a value.", "The remaining notes are on the crystal's structure and ground state.", "The crystal's relaxation moved far from the starting structure."]}, "run_times": {"this_property": ["r²SCAN+U single point, 6 runs (68 atoms, spin-polarised): from 23 s (25 k-points) to 83 s (24 k-points) on 16 vCPUs (AMD EPYC), summing to 5.3 min.", "UppASD, classical Heisenberg Monte Carlo temperature scan with the model's ground state and spin waves (1 spin and 6 couplings per cell, supercells of some thousands of spins): 22 s on 16 vCPUs (AMD EPYC).", "Together these used 91 vCPU-minutes."]}}